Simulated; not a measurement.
{"formula": "Ti4In2C", "space_group": "I4_1/amd", "property": "orbital make-up of the electronic states", "method": {"name": "r²SCAN, with Löwdin's projections of the states", "program": "our DFT code", "known_error": "In our tests on 61 crystals, our DFT code and VASP agreed within 0.05 eV on a centre and 1 point on a share nine times in ten, but another choice of orbitals often changes a share by 10 to 60% of itself, and typically moves a centre by 0.1 eV, or by 0.3 for an early metal's d and 0.7 for a metal's p."}, "notes": ["Our DFT code projects the states on free atoms' orbitals, made orthogonal by Löwdin's method, and our own script averages over energy, so counts and shares are approximate.", "A shell's centre is the mean energy of the middle 80% of its filled states, over all its element's atoms, and its marks are the means around their 10% and 90% points. Its count includes its share of the bonds, so a formally empty shell has one too.", "Energies are from the Fermi level, and states are counted down to −17 eV. A shell may have gaps between its marks, so its centre is a mean and needn't be a level. Weight in a distant band can pull a mark far out, and the centre too.", "Densities of states are of both spins, and are converged to about 5%, except beside narrow peaks and in dips. Those at the Fermi level are averaged over about 0.1 eV, so beside a steep edge they take in its tail.", "The rest of the states lies in shells that aren't named, such as most elements' outer s, or in no orbital, as between the atoms. Most metals' empty p shells aren't projected on, so their neighbours' counts and shares take in part of that weight.", "These states are calculated without spin–orbit coupling, which would split In 5p.", "The remaining notes are on the crystal's structure and ground state.", "r²SCAN can give a metal moments that are too large, or that the real one lacks, and can choose the wrong order."], "values": {"filled_shells": {"Ti 3d": {"electrons_per_atom": 2.9, "centre_eV": -1.89, "lower_mark_eV": -5.3, "upper_mark_eV": -0.4}, "In 5s": {"electrons_per_atom": 1.2, "centre_eV": -6.4, "lower_mark_eV": -8.1, "upper_mark_eV": -3.6}, "In 5p": {"electrons_per_atom": 2.6, "centre_eV": -2.77, "lower_mark_eV": -6.1, "upper_mark_eV": -1.1}, "C 2p": {"electrons_per_atom": 3.4, "centre_eV": -3.75, "lower_mark_eV": -5.2, "upper_mark_eV": -2.4}}, "states_at_the_fermi_level_per_eV_per_atom": 0.41, "mean_states_per_eV_per_atom_in_ranges_from_the_fermi_level": {"−1.5 to 0 eV": 0.62, "−0.3 to 0 eV": 0.44, "0 to 0.3 eV": 0.54, "0 to 1.5 eV": 0.98}, "shares_at_the_fermi_level_percent": {"Ti 3d": 87, "In 5p": 6, "C 2p": 1, "In 5s": 1, "the rest": 4}, "states_at_the_fermi_level_per_eV_per_atom_of_its_element": {"Ti 3d": 0.63, "In 5s": 0.011, "In 5p": 0.092, "C 2p": 0.036}}, "structure": {"origin_choice": 2, "cell": {"a": 4.208, "c": 25.806}, "sites": [["Ti", "8e", 0, 0.25, 0.1228], ["Ti", "8e", 0, 0.25, 0.7919], ["In", "8e", 0, 0.25, 0.2945], ["C", "4a", 0, 0.75, 0.125]], "relaxed_in": "r²SCAN", "starting_structure": "a calculated one, made by putting other elements into a structure from the Materials Project or the Crystallography Open Database and relaxing it with the learned potential PET-OMat"}, "ground_state": {"method": "r²SCAN", "program": "our DFT code", "energy_above_hull_meV_per_atom": 29, "magnetic_order": "ferromagnetic"}, "notes_on_the_results": {"notes": ["Within 1.5 eV of the Fermi level the density of states, per eV and atom and averaged over about 0.1 eV, is highest (1.27) at +0.75 eV. Within 1.5 eV of the Fermi level it is lowest (0.40) at −1.35 eV."]}, "run_times": {"this_property": ["Our DFT code, r²SCAN single point with density of states (14 atoms, 9×9×9 k-mesh, 16×16×16 k-mesh for the density of states, spin-polarised): 1.8 min on 16 vCPUs (AMD EPYC)."]}}